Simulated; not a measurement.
{"formula": "NbWS4", "space_group": "Pm", "property": "plasma frequency and Fermi velocity", "method": {"name": "r²SCAN+rVV10", "program": "The DFT code and BoltzTraP2 26.3.1", "known_error": "In our tests on 28 metals, its plasma frequencies missed the measured ones by 13% in the median and were mostly too high, most of all in the magnets Fe and FeSn, at 1.7 and 2.6 times the measured."}, "notes": ["BoltzTraP2 interpolated the bands from 1335 irreducible k-points. The sums over the Fermi surface are at 300 K, without spin–orbit coupling. The plasma frequency is Drude's, unscreened. All electrons are taken to have one mean free path λ, which isn't calculated. Correlations that make electrons heavier are left out."], "values": {"plasma_frequency_eV": 2.17, "rms_fermi_velocity_1e5_m_per_s": 3.08, "resistivity_times_mean_free_path_1e-16_ohm_m2": 33.2, "lowest_plasma_frequency_eV": 0.37, "highest_plasma_frequency_eV": 3.02, "resistivity_times_mean_free_path_along_best_axis_1e-16_ohm_m2": 17.1, "resistivity_times_mean_free_path_along_worst_axis_1e-16_ohm_m2": 891}, "structure": {"cell": {"a": 5.662, "b": 3.26, "c": 6.361, "beta": 107.26}, "sites": [["Nb", "1a", 0, 0, 0], ["W", "1b", 0.4893, 0.5, -0.0003], ["S", "1a", 0.5717, 0, 0.7486], ["S", "1a", 0.7389, 0, 0.2506], ["S", "1b", 0.08, 0.5, 0.7417], ["S", "1b", 0.252, 0.5, 0.2571]], "relaxed_in": "r²SCAN+rVV10", "starting_structure": "a calculated one, made by putting other elements into a structure from the Materials Project or the Crystallography Open Database and relaxing it with the learned potential PET-OMat"}, "ground_state": {"method": "r²SCAN+rVV10", "program": "dft", "energy_above_hull_meV_per_atom": 14, "magnetic_order": "none"}, "notes_on_the_results": {"notes": ["The plasma frequency is 3.02 eV along a, 2.19 along b and 0.37 normal to the ab plane, with a root mean square of 2.17. On their own k-mesh, these sums have 0.35 states per eV and atom at the Fermi level.", "The resistivity times λ is 17.1 × 10⁻¹⁶ Ω m² along a, 32.6 along b and 891 normal to the ab plane, with a harmonic mean of 33.2."]}, "run_times": {"this_property": ["r²SCAN+rVV10 single point with band energies, 5 runs (6 atoms, 384 k-points): from 16 s (bands at 189 k-points) to 55 s (bands at 320 k-points) on 4 vCPUs, summing to 2.9 min.", "BoltzTraP2, band interpolation and Boltzmann transport, 3 runs (6 atoms, 3 bands): from 4 s (189 irreducible k-points) to 10 s (1,335 irreducible k-points) on 4 vCPUs (AMD EPYC), summing to 18 s.", "Together these used 13 vCPU-minutes."]}}